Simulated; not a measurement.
{"formula": "Sr2InGa3", "space_group": "Fmmm", "property": "orbital make-up of the electronic states", "method": {"name": "r²SCAN, with Löwdin's projections of the states", "program": "our DFT code", "known_error": "In our tests on 61 crystals, our DFT code and VASP agreed within 0.05 eV on a centre and 1 point on a share nine times in ten, but another choice of orbitals often changes a share by 10 to 60% of itself, and typically moves a centre by 0.1 eV, or by 0.3 for an early metal's d and 0.7 for a metal's p."}, "notes": ["Our DFT code projects the states on free atoms' orbitals, made orthogonal by Löwdin's method, and our own script averages over energy, so counts and shares are approximate.", "A shell's centre is the mean energy of the middle 80% of its filled states, over all its element's atoms, and its marks are the means around their 10% and 90% points. Its count includes its share of the bonds, so a formally empty shell has one too.", "Energies are from the Fermi level, and states are counted down to −17 eV. A shell may have gaps between its marks, so its centre is a mean and needn't be a level. Weight in a distant band can pull a mark far out, and the centre too.", "Densities of states are of both spins, and are converged to about 5%, except beside narrow peaks and in dips. Those at the Fermi level are averaged over about 0.1 eV, so beside a steep edge they take in its tail.", "The rest of the states lies in shells that aren't named, such as most elements' outer s, or in no orbital, as between the atoms. Most metals' empty p shells aren't projected on, so their neighbours' counts and shares take in part of that weight.", "The empty d shell of Sr is projected on for the shares, and not for the counts.", "The d shell of Sr is wide enough to take in part of the neighbours' states, so its weight at the Fermi level can be too high.", "These states are calculated without spin–orbit coupling, which would split In 5p."], "structure": {"cell": {"a": 8.885, "b": 9.63, "c": 15.421}, "sites": [["Sr", "8f", 0.25, 0.25, 0.25], ["Sr", "8h", 0, 0.2503, 0], ["In", "8i", 0, 0, 0.1666], ["Ga", "8i", 0, 0, 0.3389], ["Ga", "16n", 0.2417, 0, 0.4196]], "relaxed_in": "r²SCAN", "starting_structure": "a calculated one from the Alexandria database"}, "values": {"filled_shells": {"In 5s": {"electrons_per_atom": 1.1, "centre_eV": -5.8, "lower_mark_eV": -8.2, "upper_mark_eV": -2.5}, "In 5p": {"electrons_per_atom": 2.6, "centre_eV": -1.97, "lower_mark_eV": -6.3, "upper_mark_eV": -0.3}, "Ga 4s": {"electrons_per_atom": 1.1, "centre_eV": -6.45, "lower_mark_eV": -8.5, "upper_mark_eV": -2.8}, "Ga 4p": {"electrons_per_atom": 2.6, "centre_eV": -2.11, "lower_mark_eV": -6.3, "upper_mark_eV": -0.4}}, "states_at_the_fermi_level_per_eV_per_atom": 0.41, "mean_states_per_eV_per_atom_in_ranges_from_the_fermi_level": {"−1.5 to 0 eV": 0.61, "−0.3 to 0 eV": 0.51, "0 to 0.3 eV": 0.36, "0 to 1.5 eV": 0.33}, "shares_at_the_fermi_level_percent": {"Ga 4p": 45, "Sr 4d": 34, "In 5p": 18, "Ga 4s": 1, "the rest": 3}, "states_at_the_fermi_level_per_eV_per_atom_of_its_element": {"Sr 4d": 0.41, "In 5s": 0.007, "In 5p": 0.44, "Ga 4s": 0.007, "Ga 4p": 0.37}}, "ground_state": {"method": "r²SCAN", "program": "our DFT code", "energy_above_hull_meV_per_atom": 37, "magnetic_order": "none"}, "notes_on_the_results": {"notes": ["Within 1.5 eV of the Fermi level the density of states, per eV and atom and averaged over about 0.1 eV, is highest (0.73) at −0.95 eV. It stays above half of that from −2.33 to +0.13 eV, which reaches beyond those 1.5 eV. Within 1.5 eV of the Fermi level it is lowest (0.25) at +0.60 eV."]}, "run_times": {"this_property": ["Our DFT code, r²SCAN single point with density of states, 2 runs (12 atoms, 6×6×6 k-mesh, 11×11×11 k-mesh for the density of states): 40 to 50 s each on 16 vCPUs (AMD EPYC).", "Of these, the runs added for the analysis of the shells (methods run: r²SCAN) used 11 vCPU-minutes.", "Of these, the runs added for the analysis of the Fermi level (methods run: r²SCAN) used 13 vCPU-minutes.", "A calculation may also rest on runs that weren't added for it."]}}